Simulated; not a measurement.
{"material": "amorphous LuTbO₃ on GaN", "family": "amorphous insulators on GaN and silicon carbide", "design": {"channel": "GaN", "host": "Tb", "guest": "Lu", "share": 0.5, "nitrogen": 0}, "what": "one cell of amorphous LuTbO₃", "formula": "Lu20Tb20O60", "method": "Quenched from the melt with the learned potential PET-MAD, which also gave the vibrations, and relaxed with its cell in r²SCAN (our DFT code). The gap with vibrations is from one snapshot, so its difference from the gap at rest is noisy. A gap is at Γ. It passes over one filled level for every 20 anions, and up to as many empty ones that are spread over fewer than ten atoms. The optical permittivity is from r²SCAN in VASP.", "check_against_measurements": {"summary": "Barriers for holes were compared with 18 photoemission values from three groups, mostly of simple oxides on GaN. A change of insulator within one group's values was 0.63 eV off, against 1.03 eV for predicting no change, but among the metal oxides alone it was hardly better than predicting no change. Barriers for electrons failed the same check (1.6 eV off, no better than no change), and oxynitrides, the interface's own dipole and the other properties are unchecked.", "properties": {"barrier for holes": {"bar": "missed, with an error in a change of 0.63 eV, where 0.5 was allowed and predicting no change gives 1.03", "least_change_taken_as_resolved": "0.65 eV"}}, "failed": {"barrier for electrons": "an error in a change of 1.63 eV, against a bar of 0.50 and 1.60 for predicting no change"}}, "known_limit": "Against 12 measured cases on GaN and SiC, ten of this method's conduction edges were within about 0.8 eV, as often high as low. MgO's was about 3 eV too low, and that of an oxide of Al and Ti 1.5 eV too high. So a change in the barrier for electrons between insulators was no better than predicting none. Where our DFT code holds a lanthanide's 4f shell in the core, it uses pslibrary's PAW files with an added f projector. That projector was set by agreement with VASP, so a repeat in VASP isn't wholly independent.", "caveats": ["The learned potential treated Tb as Y. DFT has Tb with its 4f shell in the core, so the edges leave out any 4f levels.", "By our own rule, a cell is partly crystallised if its cations' strongest Bragg peak is over half a perfect crystal's. Glassy ones have 0.15 to 0.4 of it, and some lie between.", "The hybrid's gaps of these glasses can miss those of real films by about 2 eV either way. Silica's is 9.9 eV against a measured 8.9 (Afanas'ev and Stesmans, 2000), and MgO's barriers on GaN are 2.3 eV for holes and 0.1 for electrons, against a measured 1.2 and 2.8 (Supardan and colleagues, 2019)."], "quench_ps": 13.8, "partly_crystallised": false, "density_g_cm3": 8.38, "optical_permittivity_zz": 3.682, "gap_ev": {"r2scan": 3.638, "hse06": 4.755, "dielectric_dependent_pbe0": 5.677, "dielectric_dependent_pbe0_with_vibrations": 5.534}, "cations": {"Lu": {"anions_around": 5.95, "median_bond_angstrom": 2.22}, "Tb": {"anions_around": 6.05, "median_bond_angstrom": 2.288}}, "largest_force_left_ev_angstrom": 0.036, "structure_from_learned_potential": {"lattice_angstrom": [[11.448, 0.0, 0.0], [0.0, 11.448, 0.0], [0.0, 0.0, 11.448]], "sites_fractional": [["Lu", 0.5955, 0.2101, 0.527], ["O", 0.2425, 0.9413, 0.8348], ["O", 0.4958, 0.6975, 0.6754], ["Tb", 0.2134, 0.7147, 0.0693], ["Lu", 0.7045, 0.9205, 0.4661], ["Tb", 0.4183, 0.2081, 0.2866], ["Tb", 0.2788, 0.2973, 0.0406], ["Lu", 0.3041, 0.5449, 0.2969], ["O", 0.8433, 0.5731, 0.837], ["O", 0.5556, 0.0934, 0.3715], ["O", 0.7639, 0.5488, 0.3352], ["Lu", 0.04, 0.4848, 0.0597], ["O", 1.0, 0.2548, 0.4116], ["Tb", 0.518, 0.3623, 0.828], ["O", 0.6218, 0.237, 0.7072], ["Tb", 0.4937, 0.5991, 0.0245], ["Lu", 0.228, 0.0449, 0.6854], ["O", 0.2488, 0.1615, 0.3781], ["Lu", 0.9078, 0.7205, 0.9383], ["Tb", 0.078, 0.9924, 0.9471], ["O", 0.3224, 0.3692, 0.2259], ["O", 0.577, 0.2675, 0.1965], ["Tb", 0.1878, 0.0191, 0.2316], ["O", 0.7611, 0.5565, 0.6072], ["Tb", 0.4675, 0.8478, 0.2179], ["Lu", 0.1525, 0.3062, 0.3192], ["O", 0.1938, 0.1531, 0.9186], ["O", 0.0627, 0.8962, 0.3141], ["Tb", 0.6037, 0.4392, 0.3028], ["Lu", 0.7209, 0.166, 0.2823], ["Lu", 0.4288, 0.9907, 0.4801], ["O", 0.7779, 0.8053, 0.5936], ["Tb", 0.3686, 0.8017, 0.7766], ["O", 0.0213, 0.0473, 0.1289], ["Lu", 0.752, 0.6751, 0.1889], ["Lu", 0.2566, 0.5145, 0.8333], ["O", 0.9877, 0.8625, 0.8408], ["Lu", 0.066, 0.2707, 0.8351], ["O", 0.7139, 0.3032, 0.4212], ["O", 0.0238, 0.7391, 0.5513], ["Lu", 0.1285, 0.5709, 0.5357], ["O", 0.3203, 0.9207, 0.3374], ["O", 0.5367, 0.841, 0.4075], ["O", 0.9648, 0.5086, 0.493], ["O", 0.4623, 0.3101, 0.4528], ["Tb", 0.7612, 0.4615, 0.9815], ["Tb", 0.6068, 0.1636, 0.0346], ["O", 0.0889, 0.3059, 0.1445], ["O", 0.6872, 0.2959, 0.9261], ["O", 0.3752, 0.6796, 0.1697], ["O", 0.8414, 0.8268, 0.0886], ["O", 0.7675, 0.0766, 0.1245], ["Tb", 0.9142, 0.4797, 0.6905], ["O", 0.8171, 0.0385, 0.3772], ["O", 0.9296, 0.3589, 0.9581], ["Tb", 0.1613, 0.8469, 0.4644], ["Lu", 0.9304, 0.2091, 0.0829], ["O", 0.6025, 0.5339, 0.873], ["O", 0.4535, 0.1795, 0.909], ["O", 0.152, 0.5704, 0.1889], ["O", 0.3328, 0.6721, 0.9139], ["O", 0.9194, 0.2906, 0.6984], ["O", 0.7937, 0.7972, 0.334], ["O", 0.2622, 0.6747, 0.449], ["O", 0.319, 0.8855, 0.5962], ["O", 0.9518, 0.1328, 0.9001], ["Tb", 0.3077, 0.3065, 0.5703], ["O", 0.8764, 0.5827, 0.0834], ["Lu", 0.3564, 0.0228, 0.9802], ["Lu", 0.6805, 0.8985, 0.9989], ["O", 0.3201, 0.1334, 0.1359], ["Lu", 0.9324, 0.8877, 0.6687], ["O", 0.7396, 0.7874, 0.8683], ["Lu", 0.9863, 0.1581, 0.5679], ["O", 0.3859, 0.1266, 0.6214], ["O", 0.8292, 0.3071, 0.2052], ["O", 0.8538, 0.0577, 0.6565], ["Tb", 0.8459, 0.6667, 0.4745], ["O", 0.48, 0.5622, 0.371], ["O", 0.3652, 0.4129, 0.7149], ["Tb", 0.6793, 0.6631, 0.7416], ["O", 0.5156, 0.9892, 0.094], ["O", 0.6004, 0.7584, 0.106], ["O", 0.3954, 0.4357, 0.9648], ["O", 0.1459, 0.2134, 0.6624], ["Tb", 0.4485, 0.6958, 0.4959], ["O", 0.08, 0.9866, 0.5861], ["O", 0.4801, 0.915, 0.8663], ["Lu", 0.7958, 0.1777, 0.7967], ["O", 0.6837, 0.054, 0.885], ["O", 0.084, 0.6381, 0.9578], ["Lu", 0.8967, 0.9364, 0.2351], ["O", 0.6341, 0.5201, 0.1294], ["O", 0.5905, 0.0142, 0.5838], ["O", 0.2165, 0.4318, 0.4434], ["Tb", 0.5393, 0.0628, 0.76], ["O", 0.1139, 0.5098, 0.7052], ["O", 0.2294, 0.9076, 0.0755], ["Tb", 0.8727, 0.3903, 0.3716], ["O", 0.1603, 0.4005, 0.9319]]}, "structure_after_r2scan": {"lattice_angstrom": [[11.543, 0.204, 0.148], [0.204, 11.521, -0.482], [0.148, -0.482, 11.406]], "sites_fractional": [["Lu", 0.5875, 0.2138, 0.5339], ["O", 0.2349, 0.918, 0.8375], ["O", 0.5166, 0.6877, 0.6533], ["Tb", 0.2178, 0.7252, 0.0679], ["Lu", 0.7175, 0.9134, 0.4722], ["Tb", 0.3896, 0.2352, 0.3099], ["Tb", 0.3078, 0.2954, 0.036], ["Lu", 0.3077, 0.5525, 0.2796], ["O", 0.8648, 0.5543, 0.8053], ["O", 0.5263, 0.0997, 0.3663], ["O", 0.7745, 0.5523, 0.3149], ["Lu", 0.0412, 0.4891, 0.085], ["O", 0.9807, 0.2913, 0.476], ["Tb", 0.5199, 0.3615, 0.835], ["O", 0.6238, 0.2279, 0.7154], ["Tb", 0.5063, 0.6135, 0.0115], ["Lu", 0.2297, 0.043, 0.7091], ["O", 0.2127, 0.1868, 0.3872], ["Lu", 0.9176, 0.7073, 0.9222], ["Tb", 0.0717, 0.9851, 0.9536], ["O", 0.276, 0.3728, 0.2212], ["O", 0.5408, 0.2696, 0.1971], ["Tb", 0.1798, 0.0406, 0.2425], ["O", 0.7979, 0.5341, 0.5675], ["Tb", 0.4708, 0.8661, 0.2158], ["Lu", 0.1231, 0.3454, 0.3535], ["O", 0.1946, 0.1355, 0.9113], ["O", 0.0607, 0.9156, 0.3204], ["Tb", 0.6198, 0.4388, 0.2551], ["Lu", 0.6874, 0.1546, 0.286], ["Lu", 0.4302, 0.993, 0.4848], ["O", 0.7897, 0.7917, 0.5901], ["Tb", 0.3726, 0.7876, 0.7638], ["O", 0.0133, 0.0664, 0.1418], ["Lu", 0.761, 0.6816, 0.1794], ["Lu", 0.2312, 0.5173, 0.8471], ["O", 0.9854, 0.8531, 0.838], ["Lu", 0.0608, 0.2601, 0.857], ["O", 0.6956, 0.3004, 0.423], ["O", 0.0365, 0.745, 0.5435], ["Lu", 0.148, 0.5854, 0.5339], ["O", 0.3155, 0.9362, 0.3414], ["O", 0.5478, 0.843, 0.3984], ["O", 0.0094, 0.5115, 0.4451], ["O", 0.4409, 0.3016, 0.4904], ["Tb", 0.7767, 0.4611, 0.9513], ["Tb", 0.6023, 0.1638, 0.0349], ["O", 0.0039, 0.3503, 0.2141], ["O", 0.6962, 0.2886, 0.9353], ["O", 0.3811, 0.6959, 0.1621], ["O", 0.8559, 0.8279, 0.0805], ["O", 0.7558, 0.0662, 0.1218], ["Tb", 0.9405, 0.4467, 0.6501], ["O", 0.7969, 0.0413, 0.3739], ["O", 0.938, 0.3554, 0.983], ["Tb", 0.1722, 0.854, 0.4556], ["Lu", 0.9065, 0.2168, 0.0966], ["O", 0.6132, 0.5262, 0.8491], ["O", 0.449, 0.1797, 0.9169], ["O", 0.1535, 0.6019, 0.1915], ["O", 0.3375, 0.6658, 0.9054], ["O", 0.9167, 0.2789, 0.7234], ["O", 0.8147, 0.7978, 0.3297], ["O", 0.2735, 0.6794, 0.4363], ["O", 0.3328, 0.8753, 0.5915], ["O", 0.9461, 0.1262, 0.9092], ["Tb", 0.2846, 0.3119, 0.5967], ["O", 0.8832, 0.5876, 0.0639], ["Lu", 0.3507, 0.0151, 0.9821], ["Lu", 0.6926, 0.8986, 0.9997], ["O", 0.3145, 0.1371, 0.1414], ["Lu", 0.9427, 0.8794, 0.6656], ["O", 0.741, 0.7632, 0.868], ["Lu", 0.9908, 0.1499, 0.5802], ["O", 0.3774, 0.1198, 0.6366], ["O", 0.7746, 0.2988, 0.2079], ["O", 0.855, 0.0444, 0.6455], ["Tb", 0.8742, 0.6629, 0.4528], ["O", 0.4836, 0.5518, 0.3425], ["O", 0.3561, 0.3998, 0.7505], ["Tb", 0.6978, 0.6445, 0.718], ["O", 0.5154, 0.9875, 0.0813], ["O", 0.6116, 0.7686, 0.1081], ["O", 0.4228, 0.4407, 0.9998], ["O", 0.1397, 0.2085, 0.6807], ["Tb", 0.4621, 0.6972, 0.4765], ["O", 0.0909, 0.9821, 0.5989], ["O", 0.4707, 0.9135, 0.8509], ["Lu", 0.7923, 0.1631, 0.7988], ["O", 0.6818, 0.0418, 0.879], ["O", 0.0952, 0.6273, 0.9538], ["Lu", 0.8987, 0.9422, 0.235], ["O", 0.6525, 0.5312, 0.1012], ["O", 0.5931, 0.0198, 0.5749], ["O", 0.2453, 0.4416, 0.454], ["Tb", 0.5359, 0.0576, 0.7583], ["O", 0.1288, 0.4983, 0.6904], ["O", 0.2223, 0.9171, 0.0786], ["Tb", 0.8556, 0.3863, 0.3687], ["O", 0.166, 0.391, 0.9547]]}, "run_times": ["r²SCAN and HSE06 on the channel's crystal in our DFT code (4 atoms): 11 s on 16 vCPUs (Intel Xeon).", "melt, quench and vibrations of the glass with PET-MAD, 6 runs (100 atoms): 1,041 to 2,554 s each on 4 vCPUs (AMD EPYC).", "r²SCAN relaxation of the glass in our DFT code, 6 runs (100 atoms): 253 to 709 s each on 16 vCPUs (Intel Xeon).", "levels of the glass in our DFT code, once with HSE06 and twice with dielectric-dependent PBE0, 6 runs (100 atoms): 587 to 785 s each on 16 vCPUs (Intel Xeon).", "melt and quench of the insulator on the channel with PET-MAD, 10 runs (282 atoms): 692 to 1,531 s each on 16 vCPUs (AMD EPYC, Intel Xeon).", "r²SCAN relaxation of the stack in our DFT code, 10 runs (372 atoms): 395 to 1,055 s each on 16 vCPUs (Intel Xeon)."]}